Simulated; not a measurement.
{"series": "H beside B on the C site of 4H-SiC in a stack of SiO₂ on the polar faces of 4H-SiC, by its depth at interface 1, the Si face, (0001), of 4H-SiC under SiO₂", "what_changes": "its depth, and with it the local bonds and strain, which differ from site to site", "about": "These values are gathered from the members' own records, and the series may have further members that aren't given here. A pair of members is compared in the methods that have both. The methods disagree on it if two put it in opposite orders, each by more than any stated margin, and it's otherwise too close to tell if one is within that margin. Signs are counted likewise. A percentage is null where the mean size is within the margin. Agreement between methods doesn't show that they're right.", "quantities": [{"quantity": "the binding energy against the free atoms or radicals, in eV, with the Fermi level at mid-gap in 4H-SiC", "methods_and_checks": ["Plane-wave PAW DFT, with waves that fade out about a cutoff of 510 eV and end at 561, the one k-point (¼, ¼, ¼) and 0.01 eV of Gaussian smearing. The meta-GGA r²SCAN and the screened hybrid HSE06 each relaxed all the atoms, at a fixed lattice. The learned potential PET-MAD proposed the forms. Each defect is in its lowest held charge, and a group such as OH is whole unless a note says otherwise. A layer's band edges are calculated apart, in the same functional on a k-mesh, and lined up by the potential at its inner atoms. They are the bulk material's, and lack a thin layer's confinement, though a monolayer's are those of the lone sheet. A crystal's have r²SCAN's shift from spin–orbit coupling, which nothing else has, and a glass's lie in the tails of its bands. Against 10 measured activation energies of H₂'s reaction with dangling bonds and of the H's loss, with zero-point terms, HSE06 was 0.35 eV off on average (16% of their size). That missed our marks, but beat predicting no change between like cases. The others' mean misses were: HISS 0.36 eV (17%), r²SCAN 0.39 eV (18%). At the Si and Ge of a channel, its barriers counted from H₂ in the gas were on average 0.33 eV too low (21%), and its energies to free an H atom 0.48 eV too high (18%). Some of the measured barriers count from H₂ dissolved in the oxide, which could move that first error by 0.1 eV (6%) either way. Those are all in Si, SiGe, SiC or SiO₂, and no other material's, passivant's or step's energy was checked. r²SCAN's anharmonic X–H stretches were on average 2.6% from 12 measured ones, some of them on free surfaces. That failed our check, as it did no better between like cases than predicting no change. Against 10 measured levels of dangling bonds at Si and SiC under SiO₂, HSE06 was 0.58 eV off on average (28% of the gap). That failed our check, as it did no better between like cases than predicting no change. On Si its +1/0 levels were on average 0.31 eV too low (28%), and its 0/−1 levels 0.13 eV too high (12%). On SiC those of a C adatom over a second-layer C, which may not be the measured centre, were 2.01 eV too high (62%). On the hollow site, which was tried afterwards, its +1/0 level was 0.43 eV too low (13%), and its 0/−1 level 0.92 eV too high (28%). Against 46 measured levels of main-group defects in bulk crystals, placed in the middle of such stacks' channels, HSE06 gave a value for 43, and was 0.13 eV off on average (7% of the gap). That missed our marks, but beat predicting no change between like cases. Against 24 measured levels of transition metals placed likewise, HSE06 was 0.18 eV off on average (13% of the gap). That passed our check. Against 9 measured levels in insulators, which are less surely assigned, HSE06 gave a value for 7, and was 0.54 eV off on average (8% of the insulator's calculated gap), mostly too low. That missed our marks, but beat predicting no change between like cases. Against 36 measured valence offsets at insulators, HSE06 was 0.73 eV off on average (36% of their size), mostly too low. That missed our marks, but beat predicting no change between like cases. HSE06's isotropic hyperfine couplings were a median of 22% from 9 measured ones. That missed our marks, but beat predicting no change between like cases. For SiO₂ on the polar faces of 4H-SiC, the HSE06 barrier for holes from 4H-SiC into amorphous SiO₂, at its (0001) face, is 0.64 eV (23%) under the median of 4 laboratories' measurements, which span 1.1 eV. For SiO₂ on the polar faces of 4H-SiC, the HSE06 barrier for electrons from the valence edge of 4H-SiC into amorphous SiO₂, at its (0001) face, is 0.72 eV (12%) under one laboratory's measurement."], "members": [{"member": "at a depth of 1.3 Å (C162, which was bonded to four Si)", "note": "At mid-gap HSE06 has the charge −1 when bare, and 0 with the passivant. Bare: In HSE06 these atoms have left their sites in the clean stack, by up to 2.5 Å: in charge +1, B283 and Si169. The energies and levels of such a charge include that rearrangement. With the passivant: In HSE06 these atoms have left their sites in the clean stack, by up to 2.4 Å: in charge +2, B283 and Si169. The energies and levels of such a charge include that rearrangement.", "HSE06": 2.37, "HISS": 2.47, "r²SCAN": 2.2}, {"member": "at a depth of 3.8 Å (C125, which was bonded to four Si)", "note": "At mid-gap HSE06 has the charge −1 when bare, and 0 with the passivant. In HSE06's charge −2 the passivant isn't bonded to B283, as it is in the rest. A level between the two sorts moves the passivant, which may have a barrier. With the passivant: In HSE06's charge −1 the unpaired carrier is diffuse, with 64% of its spin near the defect and at most 11% on any atom, and the level 0/−1 lies near or past a band edge. So that may be a shallow state which this small cell confines, and whose depth it can't give.", "HSE06": 1.78, "HISS": 1.84, "r²SCAN": 1.7}, {"member": "at a depth of 6.4 Å (C102, which was bonded to four Si)", "note": "At mid-gap HSE06 has the charge −1 when bare, and 0 with the passivant. In HSE06's charge −2 the passivant isn't bonded to B283, as it is in the rest. A level between the two sorts moves the passivant, which may have a barrier.", "HSE06": 1.73, "HISS": 1.78, "r²SCAN": 1.65}], "agreement": {"margin": 0.05, "all methods": {"on_each_member's_sign": {"agree": 3, "disagree": 0}, "on_each_pair's_order": {"agree": 2, "disagree": 0, "too_close_to_tell": 1}}, "HISS against HSE06": {"on_each_member's_sign": {"agree": 3, "disagree": 0}, "on_each_pair's_order": {"agree": 2, "disagree": 0, "too_close_to_tell": 1}, "mean_difference": 0.07, "mean_absolute_difference_as_percent_of_the_mean_size": 3.6, "mean_absolute_difference_in_changes_between_members_as_percent_of_their_mean_size": 7.8}, "r²SCAN against HSE06": {"on_each_member's_sign": {"agree": 3, "disagree": 0}, "on_each_pair's_order": {"agree": 2, "disagree": 0, "too_close_to_tell": 1}, "mean_difference": -0.11, "mean_absolute_difference_as_percent_of_the_mean_size": 5.6, "mean_absolute_difference_in_changes_between_members_as_percent_of_their_mean_size": 14.1}}}, {"quantity": "the energy that passivation takes up, in eV, with atoms exchanged with their elements and the Fermi level at mid-gap in 4H-SiC", "methods_and_checks": ["Plane-wave PAW DFT, with waves that fade out about a cutoff of 510 eV and end at 561, the one k-point (¼, ¼, ¼) and 0.01 eV of Gaussian smearing. The meta-GGA r²SCAN and the screened hybrid HSE06 each relaxed all the atoms, at a fixed lattice. The learned potential PET-MAD proposed the forms. Each defect is in its lowest held charge, and a group such as OH is whole unless a note says otherwise. A layer's band edges are calculated apart, in the same functional on a k-mesh, and lined up by the potential at its inner atoms. They are the bulk material's, and lack a thin layer's confinement, though a monolayer's are those of the lone sheet. A crystal's have r²SCAN's shift from spin–orbit coupling, which nothing else has, and a glass's lie in the tails of its bands. Against 10 measured activation energies of H₂'s reaction with dangling bonds and of the H's loss, with zero-point terms, HSE06 was 0.35 eV off on average (16% of their size). That missed our marks, but beat predicting no change between like cases. The others' mean misses were: HISS 0.36 eV (17%), r²SCAN 0.39 eV (18%). At the Si and Ge of a channel, its barriers counted from H₂ in the gas were on average 0.33 eV too low (21%), and its energies to free an H atom 0.48 eV too high (18%). Some of the measured barriers count from H₂ dissolved in the oxide, which could move that first error by 0.1 eV (6%) either way. Those are all in Si, SiGe, SiC or SiO₂, and no other material's, passivant's or step's energy was checked. r²SCAN's anharmonic X–H stretches were on average 2.6% from 12 measured ones, some of them on free surfaces. That failed our check, as it did no better between like cases than predicting no change. Against 10 measured levels of dangling bonds at Si and SiC under SiO₂, HSE06 was 0.58 eV off on average (28% of the gap). That failed our check, as it did no better between like cases than predicting no change. On Si its +1/0 levels were on average 0.31 eV too low (28%), and its 0/−1 levels 0.13 eV too high (12%). On SiC those of a C adatom over a second-layer C, which may not be the measured centre, were 2.01 eV too high (62%). On the hollow site, which was tried afterwards, its +1/0 level was 0.43 eV too low (13%), and its 0/−1 level 0.92 eV too high (28%). Against 46 measured levels of main-group defects in bulk crystals, placed in the middle of such stacks' channels, HSE06 gave a value for 43, and was 0.13 eV off on average (7% of the gap). That missed our marks, but beat predicting no change between like cases. Against 24 measured levels of transition metals placed likewise, HSE06 was 0.18 eV off on average (13% of the gap). That passed our check. Against 9 measured levels in insulators, which are less surely assigned, HSE06 gave a value for 7, and was 0.54 eV off on average (8% of the insulator's calculated gap), mostly too low. That missed our marks, but beat predicting no change between like cases. Against 36 measured valence offsets at insulators, HSE06 was 0.73 eV off on average (36% of their size), mostly too low. That missed our marks, but beat predicting no change between like cases. HSE06's isotropic hyperfine couplings were a median of 22% from 9 measured ones. That missed our marks, but beat predicting no change between like cases. For SiO₂ on the polar faces of 4H-SiC, the HSE06 barrier for holes from 4H-SiC into amorphous SiO₂, at its (0001) face, is 0.64 eV (23%) under the median of 4 laboratories' measurements, which span 1.1 eV. For SiO₂ on the polar faces of 4H-SiC, the HSE06 barrier for electrons from the valence edge of 4H-SiC into amorphous SiO₂, at its (0001) face, is 0.72 eV (12%) under one laboratory's measurement."], "members": [{"member": "at a depth of 1.3 Å (C162, which was bonded to four Si)", "note": "At mid-gap HSE06 has the charge −1 when bare, and 0 with the passivant. Bare: In HSE06 these atoms have left their sites in the clean stack, by up to 2.5 Å: in charge +1, B283 and Si169. The energies and levels of such a charge include that rearrangement. With the passivant: In HSE06 these atoms have left their sites in the clean stack, by up to 2.4 Å: in charge +2, B283 and Si169. The energies and levels of such a charge include that rearrangement.", "HSE06": -0.11, "HISS": -0.21, "r²SCAN": 0.13}, {"member": "at a depth of 3.8 Å (C125, which was bonded to four Si)", "note": "At mid-gap HSE06 has the charge −1 when bare, and 0 with the passivant. In HSE06's charge −2 the passivant isn't bonded to B283, as it is in the rest. A level between the two sorts moves the passivant, which may have a barrier. With the passivant: In HSE06's charge −1 the unpaired carrier is diffuse, with 64% of its spin near the defect and at most 11% on any atom, and the level 0/−1 lies near or past a band edge. So that may be a shallow state which this small cell confines, and whose depth it can't give.", "HSE06": 0.48, "HISS": 0.42, "r²SCAN": 0.63}, {"member": "at a depth of 6.4 Å (C102, which was bonded to four Si)", "note": "At mid-gap HSE06 has the charge −1 when bare, and 0 with the passivant. In HSE06's charge −2 the passivant isn't bonded to B283, as it is in the rest. A level between the two sorts moves the passivant, which may have a barrier.", "HSE06": 0.53, "HISS": 0.48, "r²SCAN": 0.68}], "agreement": {"margin": 0.05, "all methods": {"on_each_member's_sign": {"agree": 2, "disagree": 1}, "on_each_pair's_order": {"agree": 2, "disagree": 0, "too_close_to_tell": 1}}, "HISS against HSE06": {"on_each_member's_sign": {"agree": 3, "disagree": 0}, "on_each_pair's_order": {"agree": 2, "disagree": 0, "too_close_to_tell": 1}, "mean_difference": -0.07, "mean_absolute_difference_as_percent_of_the_mean_size": 18.8, "mean_absolute_difference_in_changes_between_members_as_percent_of_their_mean_size": 7.8}, "r²SCAN against HSE06": {"on_each_member's_sign": {"agree": 2, "disagree": 1}, "on_each_pair's_order": {"agree": 2, "disagree": 0, "too_close_to_tell": 1}, "mean_difference": 0.18, "mean_absolute_difference_as_percent_of_the_mean_size": 48.2, "mean_absolute_difference_in_changes_between_members_as_percent_of_their_mean_size": 14.1}}}, {"quantity": "the level 0/−1 with the passivant, in eV over the valence edge of 4H-SiC", "methods_and_checks": ["Plane-wave PAW DFT, with waves that fade out about a cutoff of 510 eV and end at 561, the one k-point (¼, ¼, ¼) and 0.01 eV of Gaussian smearing. The meta-GGA r²SCAN and the screened hybrid HSE06 each relaxed all the atoms, at a fixed lattice. The learned potential PET-MAD proposed the forms. Each defect is in its lowest held charge, and a group such as OH is whole unless a note says otherwise. A layer's band edges are calculated apart, in the same functional on a k-mesh, and lined up by the potential at its inner atoms. They are the bulk material's, and lack a thin layer's confinement, though a monolayer's are those of the lone sheet. A crystal's have r²SCAN's shift from spin–orbit coupling, which nothing else has, and a glass's lie in the tails of its bands. Against 10 measured activation energies of H₂'s reaction with dangling bonds and of the H's loss, with zero-point terms, HSE06 was 0.35 eV off on average (16% of their size). That missed our marks, but beat predicting no change between like cases. The others' mean misses were: HISS 0.36 eV (17%), r²SCAN 0.39 eV (18%). At the Si and Ge of a channel, its barriers counted from H₂ in the gas were on average 0.33 eV too low (21%), and its energies to free an H atom 0.48 eV too high (18%). Some of the measured barriers count from H₂ dissolved in the oxide, which could move that first error by 0.1 eV (6%) either way. Those are all in Si, SiGe, SiC or SiO₂, and no other material's, passivant's or step's energy was checked. r²SCAN's anharmonic X–H stretches were on average 2.6% from 12 measured ones, some of them on free surfaces. That failed our check, as it did no better between like cases than predicting no change. Against 10 measured levels of dangling bonds at Si and SiC under SiO₂, HSE06 was 0.58 eV off on average (28% of the gap). That failed our check, as it did no better between like cases than predicting no change. On Si its +1/0 levels were on average 0.31 eV too low (28%), and its 0/−1 levels 0.13 eV too high (12%). On SiC those of a C adatom over a second-layer C, which may not be the measured centre, were 2.01 eV too high (62%). On the hollow site, which was tried afterwards, its +1/0 level was 0.43 eV too low (13%), and its 0/−1 level 0.92 eV too high (28%). Against 46 measured levels of main-group defects in bulk crystals, placed in the middle of such stacks' channels, HSE06 gave a value for 43, and was 0.13 eV off on average (7% of the gap). That missed our marks, but beat predicting no change between like cases. Against 24 measured levels of transition metals placed likewise, HSE06 was 0.18 eV off on average (13% of the gap). That passed our check. Against 9 measured levels in insulators, which are less surely assigned, HSE06 gave a value for 7, and was 0.54 eV off on average (8% of the insulator's calculated gap), mostly too low. That missed our marks, but beat predicting no change between like cases. Against 36 measured valence offsets at insulators, HSE06 was 0.73 eV off on average (36% of their size), mostly too low. That missed our marks, but beat predicting no change between like cases. HSE06's isotropic hyperfine couplings were a median of 22% from 9 measured ones. That missed our marks, but beat predicting no change between like cases. For SiO₂ on the polar faces of 4H-SiC, the HSE06 barrier for holes from 4H-SiC into amorphous SiO₂, at its (0001) face, is 0.64 eV (23%) under the median of 4 laboratories' measurements, which span 1.1 eV. For SiO₂ on the polar faces of 4H-SiC, the HSE06 barrier for electrons from the valence edge of 4H-SiC into amorphous SiO₂, at its (0001) face, is 0.72 eV (12%) under one laboratory's measurement."], "members": [{"member": "at a depth of 3.8 Å (C125, which was bonded to four Si)", "note": "In HSE06 these two charges are never the lowest together. In HSE06's charge −2 the passivant isn't bonded to B283, as it is in the rest. A level between the two sorts moves the passivant, which may have a barrier. With the passivant: In HSE06's charge −1 the unpaired carrier is diffuse, with 64% of its spin near the defect and at most 11% on any atom, and the level 0/−1 lies near or past a band edge. So that may be a shallow state which this small cell confines, and whose depth it can't give.", "HSE06": 3.42, "HISS": 3.93, "TASK": 3.32, "r²SCAN": 2.98}, {"member": "at a depth of 6.4 Å (C102, which was bonded to four Si)", "note": "In HSE06 these two charges are never the lowest together. In HSE06's charge −2 the passivant isn't bonded to B283, as it is in the rest. A level between the two sorts moves the passivant, which may have a barrier.", "HSE06": 3.49, "HISS": 3.98, "TASK": 3.32, "r²SCAN": 3.03}], "agreement": {"margin": 0.05, "HISS against HSE06": {"on_each_member's_sign": {"agree": 2, "disagree": 0}, "on_each_pair's_order": {"agree": 0, "disagree": 0, "too_close_to_tell": 1}, "mean_difference": 0.5, "mean_absolute_difference_as_percent_of_the_mean_size": 14.5, "mean_absolute_difference_in_changes_between_members_as_percent_of_their_mean_size": 28.6}, "TASK against HSE06": {"on_each_member's_sign": {"agree": 2, "disagree": 0}, "on_each_pair's_order": {"agree": 0, "disagree": 0, "too_close_to_tell": 1}, "mean_difference": -0.135, "mean_absolute_difference_as_percent_of_the_mean_size": 3.9, "mean_absolute_difference_in_changes_between_members_as_percent_of_their_mean_size": 100.0}, "r²SCAN against HSE06": {"on_each_member's_sign": {"agree": 2, "disagree": 0}, "on_each_pair's_order": {"agree": 0, "disagree": 0, "too_close_to_tell": 1}, "mean_difference": -0.45, "mean_absolute_difference_as_percent_of_the_mean_size": 13.0, "mean_absolute_difference_in_changes_between_members_as_percent_of_their_mean_size": 28.6}}}, {"quantity": "the level 0/−2 with the passivant, in eV over the valence edge of 4H-SiC", "methods_and_checks": ["Plane-wave PAW DFT, with waves that fade out about a cutoff of 510 eV and end at 561, the one k-point (¼, ¼, ¼) and 0.01 eV of Gaussian smearing. The meta-GGA r²SCAN and the screened hybrid HSE06 each relaxed all the atoms, at a fixed lattice. The learned potential PET-MAD proposed the forms. Each defect is in its lowest held charge, and a group such as OH is whole unless a note says otherwise. A layer's band edges are calculated apart, in the same functional on a k-mesh, and lined up by the potential at its inner atoms. They are the bulk material's, and lack a thin layer's confinement, though a monolayer's are those of the lone sheet. A crystal's have r²SCAN's shift from spin–orbit coupling, which nothing else has, and a glass's lie in the tails of its bands. Against 10 measured activation energies of H₂'s reaction with dangling bonds and of the H's loss, with zero-point terms, HSE06 was 0.35 eV off on average (16% of their size). That missed our marks, but beat predicting no change between like cases. The others' mean misses were: HISS 0.36 eV (17%), r²SCAN 0.39 eV (18%). At the Si and Ge of a channel, its barriers counted from H₂ in the gas were on average 0.33 eV too low (21%), and its energies to free an H atom 0.48 eV too high (18%). Some of the measured barriers count from H₂ dissolved in the oxide, which could move that first error by 0.1 eV (6%) either way. Those are all in Si, SiGe, SiC or SiO₂, and no other material's, passivant's or step's energy was checked. r²SCAN's anharmonic X–H stretches were on average 2.6% from 12 measured ones, some of them on free surfaces. That failed our check, as it did no better between like cases than predicting no change. Against 10 measured levels of dangling bonds at Si and SiC under SiO₂, HSE06 was 0.58 eV off on average (28% of the gap). That failed our check, as it did no better between like cases than predicting no change. On Si its +1/0 levels were on average 0.31 eV too low (28%), and its 0/−1 levels 0.13 eV too high (12%). On SiC those of a C adatom over a second-layer C, which may not be the measured centre, were 2.01 eV too high (62%). On the hollow site, which was tried afterwards, its +1/0 level was 0.43 eV too low (13%), and its 0/−1 level 0.92 eV too high (28%). Against 46 measured levels of main-group defects in bulk crystals, placed in the middle of such stacks' channels, HSE06 gave a value for 43, and was 0.13 eV off on average (7% of the gap). That missed our marks, but beat predicting no change between like cases. Against 24 measured levels of transition metals placed likewise, HSE06 was 0.18 eV off on average (13% of the gap). That passed our check. Against 9 measured levels in insulators, which are less surely assigned, HSE06 gave a value for 7, and was 0.54 eV off on average (8% of the insulator's calculated gap), mostly too low. That missed our marks, but beat predicting no change between like cases. Against 36 measured valence offsets at insulators, HSE06 was 0.73 eV off on average (36% of their size), mostly too low. That missed our marks, but beat predicting no change between like cases. HSE06's isotropic hyperfine couplings were a median of 22% from 9 measured ones. That missed our marks, but beat predicting no change between like cases. For SiO₂ on the polar faces of 4H-SiC, the HSE06 barrier for holes from 4H-SiC into amorphous SiO₂, at its (0001) face, is 0.64 eV (23%) under the median of 4 laboratories' measurements, which span 1.1 eV. For SiO₂ on the polar faces of 4H-SiC, the HSE06 barrier for electrons from the valence edge of 4H-SiC into amorphous SiO₂, at its (0001) face, is 0.72 eV (12%) under one laboratory's measurement."], "members": [{"member": "at a depth of 3.8 Å (C125, which was bonded to four Si)", "note": "In HSE06's charge −2 the passivant isn't bonded to B283, as it is in the rest. A level between the two sorts moves the passivant, which may have a barrier. With the passivant: In HSE06's charge −1 the unpaired carrier is diffuse, with 64% of its spin near the defect and at most 11% on any atom, and the level 0/−1 lies near or past a band edge. So that may be a shallow state which this small cell confines, and whose depth it can't give.", "HSE06": 2.85, "HISS": 3.26, "TASK": 2.6, "r²SCAN": 2.43}, {"member": "at a depth of 6.4 Å (C102, which was bonded to four Si)", "note": "In HSE06's charge −2 the passivant isn't bonded to B283, as it is in the rest. A level between the two sorts moves the passivant, which may have a barrier.", "HSE06": 2.79, "HISS": 3.19, "TASK": 2.54, "r²SCAN": 2.38}], "agreement": {"margin": 0.05, "HISS against HSE06": {"on_each_member's_sign": {"agree": 2, "disagree": 0}, "on_each_pair's_order": {"agree": 1, "disagree": 0}, "mean_difference": 0.405, "mean_absolute_difference_as_percent_of_the_mean_size": 14.4, "mean_absolute_difference_in_changes_between_members_as_percent_of_their_mean_size": 16.7}, "TASK against HSE06": {"on_each_member's_sign": {"agree": 2, "disagree": 0}, "on_each_pair's_order": {"agree": 1, "disagree": 0}, "mean_difference": -0.25, "mean_absolute_difference_as_percent_of_the_mean_size": 8.9, "mean_absolute_difference_in_changes_between_members_as_percent_of_their_mean_size": 0.0}, "r²SCAN against HSE06": {"on_each_member's_sign": {"agree": 2, "disagree": 0}, "on_each_pair's_order": {"agree": 0, "disagree": 0, "too_close_to_tell": 1}, "mean_difference": -0.415, "mean_absolute_difference_as_percent_of_the_mean_size": 14.7, "mean_absolute_difference_in_changes_between_members_as_percent_of_their_mean_size": 16.7}}}, {"quantity": "the level −1/−2 with the passivant, in eV over the valence edge of 4H-SiC", "methods_and_checks": ["Plane-wave PAW DFT, with waves that fade out about a cutoff of 510 eV and end at 561, the one k-point (¼, ¼, ¼) and 0.01 eV of Gaussian smearing. The meta-GGA r²SCAN and the screened hybrid HSE06 each relaxed all the atoms, at a fixed lattice. The learned potential PET-MAD proposed the forms. Each defect is in its lowest held charge, and a group such as OH is whole unless a note says otherwise. A layer's band edges are calculated apart, in the same functional on a k-mesh, and lined up by the potential at its inner atoms. They are the bulk material's, and lack a thin layer's confinement, though a monolayer's are those of the lone sheet. A crystal's have r²SCAN's shift from spin–orbit coupling, which nothing else has, and a glass's lie in the tails of its bands. Against 10 measured activation energies of H₂'s reaction with dangling bonds and of the H's loss, with zero-point terms, HSE06 was 0.35 eV off on average (16% of their size). That missed our marks, but beat predicting no change between like cases. The others' mean misses were: HISS 0.36 eV (17%), r²SCAN 0.39 eV (18%). At the Si and Ge of a channel, its barriers counted from H₂ in the gas were on average 0.33 eV too low (21%), and its energies to free an H atom 0.48 eV too high (18%). Some of the measured barriers count from H₂ dissolved in the oxide, which could move that first error by 0.1 eV (6%) either way. Those are all in Si, SiGe, SiC or SiO₂, and no other material's, passivant's or step's energy was checked. r²SCAN's anharmonic X–H stretches were on average 2.6% from 12 measured ones, some of them on free surfaces. That failed our check, as it did no better between like cases than predicting no change. Against 10 measured levels of dangling bonds at Si and SiC under SiO₂, HSE06 was 0.58 eV off on average (28% of the gap). That failed our check, as it did no better between like cases than predicting no change. On Si its +1/0 levels were on average 0.31 eV too low (28%), and its 0/−1 levels 0.13 eV too high (12%). On SiC those of a C adatom over a second-layer C, which may not be the measured centre, were 2.01 eV too high (62%). On the hollow site, which was tried afterwards, its +1/0 level was 0.43 eV too low (13%), and its 0/−1 level 0.92 eV too high (28%). Against 46 measured levels of main-group defects in bulk crystals, placed in the middle of such stacks' channels, HSE06 gave a value for 43, and was 0.13 eV off on average (7% of the gap). That missed our marks, but beat predicting no change between like cases. Against 24 measured levels of transition metals placed likewise, HSE06 was 0.18 eV off on average (13% of the gap). That passed our check. Against 9 measured levels in insulators, which are less surely assigned, HSE06 gave a value for 7, and was 0.54 eV off on average (8% of the insulator's calculated gap), mostly too low. That missed our marks, but beat predicting no change between like cases. Against 36 measured valence offsets at insulators, HSE06 was 0.73 eV off on average (36% of their size), mostly too low. That missed our marks, but beat predicting no change between like cases. HSE06's isotropic hyperfine couplings were a median of 22% from 9 measured ones. That missed our marks, but beat predicting no change between like cases. For SiO₂ on the polar faces of 4H-SiC, the HSE06 barrier for holes from 4H-SiC into amorphous SiO₂, at its (0001) face, is 0.64 eV (23%) under the median of 4 laboratories' measurements, which span 1.1 eV. For SiO₂ on the polar faces of 4H-SiC, the HSE06 barrier for electrons from the valence edge of 4H-SiC into amorphous SiO₂, at its (0001) face, is 0.72 eV (12%) under one laboratory's measurement."], "members": [{"member": "at a depth of 3.8 Å (C125, which was bonded to four Si)", "note": "In HSE06 these two charges are never the lowest together. In HSE06's charge −2 the passivant isn't bonded to B283, as it is in the rest. A level between the two sorts moves the passivant, which may have a barrier. With the passivant: In HSE06's charge −1 the unpaired carrier is diffuse, with 64% of its spin near the defect and at most 11% on any atom, and the level 0/−1 lies near or past a band edge. So that may be a shallow state which this small cell confines, and whose depth it can't give.", "HSE06": 2.27, "HISS": 2.6, "TASK": 1.88, "r²SCAN": 1.88}, {"member": "at a depth of 6.4 Å (C102, which was bonded to four Si)", "note": "In HSE06 these two charges are never the lowest together. In HSE06's charge −2 the passivant isn't bonded to B283, as it is in the rest. A level between the two sorts moves the passivant, which may have a barrier.", "HSE06": 2.1, "HISS": 2.39, "TASK": 1.75, "r²SCAN": 1.72}], "agreement": {"margin": 0.05, "HISS against HSE06": {"on_each_member's_sign": {"agree": 2, "disagree": 0}, "on_each_pair's_order": {"agree": 1, "disagree": 0}, "mean_difference": 0.31, "mean_absolute_difference_as_percent_of_the_mean_size": 14.2, "mean_absolute_difference_in_changes_between_members_as_percent_of_their_mean_size": 23.5}, "TASK against HSE06": {"on_each_member's_sign": {"agree": 2, "disagree": 0}, "on_each_pair's_order": {"agree": 1, "disagree": 0}, "mean_difference": -0.37, "mean_absolute_difference_as_percent_of_the_mean_size": 16.9, "mean_absolute_difference_in_changes_between_members_as_percent_of_their_mean_size": 23.5}, "r²SCAN against HSE06": {"on_each_member's_sign": {"agree": 2, "disagree": 0}, "on_each_pair's_order": {"agree": 1, "disagree": 0}, "mean_difference": -0.385, "mean_absolute_difference_as_percent_of_the_mean_size": 17.6, "mean_absolute_difference_in_changes_between_members_as_percent_of_their_mean_size": 5.9}}}]}